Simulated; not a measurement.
{"formula": "Bi", "space_group": "R-3m", "property": "sound speeds, the Debye temperature, and rough estimates of the thermal conductivity", "method": {"name": "Christoffel's equation for sound, starting from the crystal as relaxed in optB86b-vdW", "program": "VASP 6.6.1", "in_general": "The elastic constants, from strained cells in the ground state's own method, give the speeds and the Debye temperature. Cahill's model gives the conductivity of a glass, and Slack's formula a rough one for the crystal, with no scattering calculated and the anharmonicity guessed from Poisson's ratio. In our test on 51 measured crystals, with r²SCAN's elastic constants, Slack's was typically off by a factor of 2.6, either way. The ground state's own program gives the stresses. Our own scripts fit the elastic constants to them, and apply the published formulas."}, "structure": {"cell": {"a": 4.563, "c": 11.765}, "sites": [["Bi", "6c", 0, 0, 0.2356]], "relaxed_in": "optB86b-vdW", "starting_structure": "a measured one from the Crystallography Open Database"}, "values": {"longitudinal_sound_speed_of_a_polycrystal_in_km/s": null, "shear_sound_speed_of_a_polycrystal_in_km/s": null, "Debye_mean_of_the_sound_speeds_in_km/s": null, "highest_sound_speed_in_any_direction_in_km/s": null, "lowest_sound_speed_in_any_direction_in_km/s": null, "acoustic_impedance_of_a_polycrystal_in_MRayl": null, "Debye_temperature_from_the_elastic_constants_in_K": null, "least_lattice_thermal_conductivity_at_300_K_by_Cahill's_model_in_W/(m_K)": null, "lattice_thermal_conductivity_at_300_K_by_Slack's_formula_in_W/(m_K)": null}, "notes_on_the_results": {"notes": ["Sound, from the elastic constants by VASP's optB86b-vdW: not settled. The energy jumps in a strained cell, as it does where the electrons end in another state, so the stresses give no reliable elastic constants."]}, "run_times": {"this_calculation": ["The learned potential PET-OMat, finite-difference Hessian to precondition DFT's relaxation, 4 runs (2 atoms): 10 to 11 s each on 4 vCPUs (Intel Xeon), summing to 43 s.", "VASP, optB86b-vdW relaxation in a fixed cell for the elastic constants, 4 runs (2 atoms, 18×18×18 k-mesh): from 4.5 min to 12 min (both of those: 3 steps) on 16 vCPUs, summing to 33 min.", "Together these used 8.7 vCPU-hours."]}}